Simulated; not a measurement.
{"material": "amorphous Ta₀.₈Al₀.₂O₂.₃ on GaN", "family": "amorphous insulators on GaN and silicon carbide", "design": {"channel": "GaN", "host": "Ta", "guest": "Al", "share": 0.2, "nitrogen": 0}, "what": "one cell of amorphous Ta₀.₈Al₀.₂O₂.₃", "formula": "Al6Ta24O69", "method": "Quenched from the melt with the learned potential PET-MAD, which also gave the vibrations, and relaxed with its cell in r²SCAN (our DFT code). The gap with vibrations is from one snapshot, so its difference from the gap at rest is noisy. A gap is at Γ. It passes over one filled level for every 20 anions, and up to as many empty ones that are spread over fewer than ten atoms. The optical permittivity is from r²SCAN in VASP.", "check_against_measurements": {"summary": "Barriers for holes were compared with 18 photoemission values from three groups, mostly of simple oxides on GaN. A change of insulator within one group's values was 0.63 eV off, against 1.03 eV for predicting no change, but among the metal oxides alone it was hardly better than predicting no change. Barriers for electrons failed the same check (1.6 eV off, no better than no change), and oxynitrides, the interface's own dipole and the other properties are unchecked.", "properties": {"barrier for holes": {"bar": "missed, with an error in a change of 0.63 eV, where 0.5 was allowed and predicting no change gives 1.03", "least_change_taken_as_resolved": "0.65 eV"}}, "failed": {"barrier for electrons": "an error in a change of 1.63 eV, against a bar of 0.50 and 1.60 for predicting no change"}}, "known_limit": "Against 12 measured cases on GaN and SiC, ten of this method's conduction edges were within about 0.8 eV, as often high as low. MgO's was about 3 eV too low, and that of an oxide of Al and Ti 1.5 eV too high. So a change in the barrier for electrons between insulators was no better than predicting none.", "caveats": ["By our own rule, a cell is partly crystallised if its cations' strongest Bragg peak is over half a perfect crystal's. Glassy ones have 0.15 to 0.4 of it, and some lie between.", "The hybrid's gaps of these glasses can miss those of real films by about 2 eV either way. Silica's is 9.9 eV against a measured 8.9 (Afanas'ev and Stesmans, 2000), and MgO's barriers on GaN are 2.3 eV for holes and 0.1 for electrons, against a measured 1.2 and 2.8 (Supardan and colleagues, 2019)."], "quench_ps": 14.4, "partly_crystallised": false, "density_g_cm3": 6.08, "optical_permittivity_zz": 3.575, "gap_ev": {"r2scan": 3.718, "hse06": 4.818, "dielectric_dependent_pbe0": 5.875, "dielectric_dependent_pbe0_with_vibrations": 5.55}, "cations": {"Al": {"anions_around": 4.333, "median_bond_angstrom": 1.802}, "Ta": {"anions_around": 5.417, "median_bond_angstrom": 1.947}}, "largest_force_left_ev_angstrom": 0.015, "structure_from_learned_potential": {"lattice_angstrom": [[11.461, 0.0, 0.0], [0.0, 11.461, 0.0], [0.0, 0.0, 11.461]], "sites_fractional": [["O", 0.1435, 0.3445, 0.5984], ["Ta", 0.9196, 0.1746, 0.8389], ["O", 0.9106, 0.5156, 0.909], ["O", 0.8932, 0.0364, 0.5053], ["Ta", 0.0206, 0.0329, 0.4012], ["O", 0.4251, 0.3434, 0.3606], ["O", 0.8395, 0.7904, 0.6479], ["Ta", 0.1196, 0.9266, 0.8102], ["O", 0.0798, 0.1745, 0.4311], ["O", 0.6644, 0.5789, 0.6772], ["Ta", 0.4868, 0.1774, 0.3541], ["O", 0.6785, 0.92, 0.7368], ["O", 0.347, 0.6363, 0.7351], ["O", 0.4152, 0.1879, 0.9569], ["O", 0.1759, 0.1008, 0.0865], ["Ta", 0.991, 0.4821, 0.7814], ["Ta", 0.0365, 0.0283, 0.0886], ["Ta", 0.9992, 0.749, 0.588], ["O", 0.0211, 0.942, 0.9344], ["Ta", 0.2647, 0.8243, 0.4504], ["O", 0.476, 0.5323, 0.5119], ["O", 0.9772, 0.0563, 0.244], ["O", 0.9314, 0.6236, 0.2552], ["Al", 0.864, 0.48, 0.5164], ["O", 0.5033, 0.4692, 0.7741], ["O", 0.961, 0.8318, 0.439], ["O", 0.0254, 0.3137, 0.7971], ["O", 0.2774, 0.9847, 0.8408], ["O", 0.6277, 0.2618, 0.3838], ["O", 0.4661, 0.0805, 0.7341], ["O", 0.8743, 0.8313, 0.2278], ["O", 0.3028, 0.31, 0.1406], ["Al", 0.3076, 0.3972, 0.2712], ["O", 0.5114, 0.895, 0.924], ["O", 0.5762, 0.4967, 0.2798], ["O", 0.6989, 0.4854, 0.8865], ["O", 0.6029, 0.3508, 0.5984], ["O", 0.9313, 0.1357, 0.9989], ["O", 0.8911, 0.71, 0.0088], ["O", 0.1669, 0.7411, 0.5498], ["Ta", 0.9809, 0.7321, 0.1336], ["Ta", 0.2671, 0.6714, 0.1773], ["Al", 0.7869, 0.5998, 0.9595], ["O", 0.0834, 0.1131, 0.795], ["O", 0.5311, 0.017, 0.3719], ["O", 0.8639, 0.0549, 0.7484], ["Ta", 0.4223, 0.0306, 0.891], ["O", 0.1827, 0.3971, 0.3486], ["Ta", 0.263, 0.6297, 0.874], ["Ta", 0.7652, 0.9991, 0.613], ["O", 0.5265, 0.397, 0.032], ["O", 0.387, 0.9974, 0.0628], ["O", 0.1634, 0.9429, 0.3996], ["O", 0.4365, 0.7888, 0.4117], ["O", 0.797, 0.2788, 0.8107], ["O", 0.3037, 0.3046, 0.7978], ["O", 0.5682, 0.2758, 0.7998], ["Ta", 0.5847, 0.4157, 0.4323], ["Al", 0.5535, 0.2066, 0.6535], ["O", 0.5373, 0.7516, 0.6617], ["O", 0.9534, 0.3821, 0.4568], ["O", 0.1684, 0.7727, 0.8367], ["Al", 0.0924, 0.3333, 0.4473], ["O", 0.351, 0.8181, 0.1959], ["O", 0.6818, 0.9047, 0.4972], ["O", 0.0432, 0.8938, 0.6701], ["O", 0.7286, 0.5537, 0.0963], ["Ta", 0.493, 0.5926, 0.6595], ["O", 0.7268, 0.4857, 0.4509], ["O", 0.5037, 0.1755, 0.187], ["O", 0.5773, 0.8744, 0.1984], ["O", 0.1394, 0.5247, 0.8457], ["O", 0.3369, 0.9203, 0.5636], ["O", 0.2387, 0.124, 0.6332], ["Ta", 0.6889, 0.4071, 0.7517], ["O", 0.9073, 0.6301, 0.4916], ["Ta", 0.5751, 0.5271, 0.1237], ["O", 0.3226, 0.1295, 0.3007], ["Ta", 0.4396, 0.3579, 0.8932], ["O", 0.7146, 0.7104, 0.8743], ["O", 0.1216, 0.6382, 0.1077], ["O", 0.2168, 0.7099, 0.3276], ["O", 0.6891, 0.729, 0.3533], ["O", 0.3501, 0.5351, 0.2033], ["Ta", 0.1764, 0.2439, 0.7181], ["Ta", 0.3435, 0.1544, 0.1415], ["Ta", 0.6952, 0.7581, 0.725], ["Ta", 0.5763, 0.859, 0.3722], ["O", 0.8495, 0.451, 0.6738], ["Al", 0.3722, 0.0593, 0.6064], ["O", 0.0101, 0.6211, 0.6897], ["O", 0.4546, 0.1671, 0.5337], ["O", 0.5246, 0.6767, 0.0795], ["O", 0.0765, 0.8726, 0.1328], ["O", 0.6796, 0.1299, 0.6123], ["Ta", 0.469, 0.8363, 0.0838], ["O", 0.3195, 0.7179, 0.008], ["Ta", 0.8526, 0.7277, 0.354], ["O", 0.3475, 0.4935, 0.929]]}, "structure_after_r2scan": {"lattice_angstrom": [[11.687, -0.176, -0.063], [-0.176, 11.307, 0.213], [-0.063, 0.213, 11.599]], "sites_fractional": [["O", 0.1716, 0.3053, 0.5767], ["Ta", 0.9236, 0.1765, 0.8334], ["O", 0.9158, 0.5043, 0.9129], ["O", 0.8746, 0.0386, 0.485], ["Ta", 0.0069, 0.0251, 0.3881], ["O", 0.4206, 0.3494, 0.3681], ["O", 0.8354, 0.8094, 0.6345], ["Ta", 0.1463, 0.9421, 0.7944], ["O", 0.0642, 0.1705, 0.4169], ["O", 0.6699, 0.5838, 0.6751], ["Ta", 0.4785, 0.1829, 0.3618], ["O", 0.6911, 0.9274, 0.7445], ["O", 0.3548, 0.6274, 0.7184], ["O", 0.4115, 0.1993, 0.9626], ["O", 0.1885, 0.0881, 0.0871], ["Ta", 0.9776, 0.4837, 0.7764], ["Ta", 0.0489, 0.0138, 0.0774], ["Ta", 0.9948, 0.7615, 0.593], ["O", 0.0622, 0.929, 0.927], ["Ta", 0.2533, 0.8261, 0.4505], ["O", 0.4893, 0.5456, 0.5043], ["O", 0.9834, 0.0458, 0.2279], ["O", 0.901, 0.6105, 0.273], ["Al", 0.8666, 0.4794, 0.5158], ["O", 0.5131, 0.4729, 0.7738], ["O", 0.9548, 0.8371, 0.4385], ["O", 0.0296, 0.3151, 0.7735], ["O", 0.2954, 0.9812, 0.8739], ["O", 0.6191, 0.267, 0.394], ["O", 0.4676, 0.0768, 0.7383], ["O", 0.8677, 0.8238, 0.2344], ["O", 0.3017, 0.314, 0.1452], ["Al", 0.3054, 0.3974, 0.2745], ["O", 0.5266, 0.9067, 0.9358], ["O", 0.5752, 0.5019, 0.2755], ["O", 0.7061, 0.4809, 0.883], ["O", 0.5974, 0.3579, 0.5987], ["O", 0.9391, 0.1128, 0.9872], ["O", 0.8967, 0.6954, 0.018], ["O", 0.1521, 0.7356, 0.5447], ["Ta", 0.9693, 0.7159, 0.1519], ["Ta", 0.2544, 0.6653, 0.1707], ["Al", 0.7936, 0.5918, 0.9571], ["O", 0.085, 0.1169, 0.8076], ["O", 0.5256, 0.0226, 0.3772], ["O", 0.8743, 0.0686, 0.7301], ["Ta", 0.437, 0.042, 0.901], ["O", 0.1785, 0.3938, 0.3413], ["Ta", 0.2543, 0.6262, 0.8471], ["Ta", 0.7633, 0.0095, 0.609], ["O", 0.5215, 0.4105, 0.026], ["O", 0.4207, 0.0136, 0.077], ["O", 0.153, 0.9451, 0.4018], ["O", 0.4269, 0.7926, 0.4154], ["O", 0.8018, 0.2804, 0.8146], ["O", 0.3128, 0.2983, 0.7826], ["O", 0.5699, 0.2729, 0.7989], ["Ta", 0.5857, 0.4252, 0.4307], ["Al", 0.5496, 0.2076, 0.6537], ["O", 0.5437, 0.7573, 0.67], ["O", 0.9716, 0.3896, 0.4849], ["O", 0.1967, 0.781, 0.7987], ["Al", 0.0934, 0.3255, 0.4424], ["O", 0.3488, 0.811, 0.1548], ["O", 0.6623, 0.9109, 0.5162], ["O", 0.0474, 0.9038, 0.6675], ["O", 0.7202, 0.5563, 0.0886], ["Ta", 0.5007, 0.597, 0.654], ["O", 0.7344, 0.4842, 0.4443], ["O", 0.4996, 0.1956, 0.1989], ["O", 0.5867, 0.8775, 0.2186], ["O", 0.1368, 0.5193, 0.8123], ["O", 0.3325, 0.9176, 0.5625], ["O", 0.2337, 0.082, 0.6769], ["Ta", 0.6874, 0.4061, 0.7512], ["O", 0.9067, 0.6335, 0.5023], ["Ta", 0.5698, 0.5359, 0.1194], ["O", 0.3213, 0.1262, 0.303], ["Ta", 0.4388, 0.3635, 0.8886], ["O", 0.7355, 0.7085, 0.8677], ["O", 0.0999, 0.6165, 0.1526], ["O", 0.2279, 0.7279, 0.3201], ["O", 0.6814, 0.7352, 0.3781], ["O", 0.3461, 0.5391, 0.2067], ["Ta", 0.1806, 0.2371, 0.7184], ["Ta", 0.3449, 0.1593, 0.1462], ["Ta", 0.7027, 0.765, 0.7237], ["Ta", 0.5677, 0.8633, 0.3886], ["O", 0.8441, 0.4518, 0.6711], ["Al", 0.3687, 0.0516, 0.6185], ["O", 0.9855, 0.6412, 0.7102], ["O", 0.4421, 0.1676, 0.5418], ["O", 0.5204, 0.687, 0.0702], ["O", 0.0698, 0.8555, 0.1356], ["O", 0.6754, 0.1379, 0.6121], ["Ta", 0.4895, 0.8529, 0.0949], ["O", 0.2662, 0.6741, 0.0001], ["Ta", 0.84, 0.7248, 0.3662], ["O", 0.3404, 0.4848, 0.9077]]}, "run_times": ["r²SCAN and HSE06 on the channel's crystal in our DFT code (4 atoms): 11 s on 16 vCPUs (Intel Xeon).", "melt, quench and vibrations of the glass with PET-MAD, 6 runs (99 atoms): 953 to 1,958 s each on 4 vCPUs (AMD EPYC, Intel Xeon).", "r²SCAN relaxation of the glass in our DFT code, 6 runs (99 atoms): 158 to 726 s each on 16 vCPUs (AMD EPYC, Intel Xeon).", "levels of the glass in our DFT code, once with HSE06 and twice with dielectric-dependent PBE0, 6 runs (99 atoms): 234 to 569 s each on 16 vCPUs (AMD EPYC, Intel Xeon).", "melt and quench of the insulator on the channel with PET-MAD, 10 runs (276 atoms): 786 to 1,483 s each on 16 vCPUs (AMD EPYC, Intel Xeon).", "r²SCAN relaxation of the stack in our DFT code, 10 runs (366 atoms): 371 to 963 s each on 16 vCPUs (AMD EPYC, Intel Xeon)."]}